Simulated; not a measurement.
{"formula": "Sc4FeRu", "space_group": "P4/mmm", "property": "magnetic moments under pressure", "method": {"name": "r²SCAN, from cells of slightly less and more volume with the shape and atoms relaxed, at 0 K", "program": "dft", "known_error": "In our tests of r²SCAN on three strongly magnetic metals, the net moment's fall with pressure was within 12% of the measured one in two of them, but three times too small in YFe₂, and in 29 crystals whose d ln m/d ln V was 1 or more, another meta-GGA found no magnetic order in half, and typically differed by a factor of two in the rest."}, "notes": ["The remaining notes are on the crystal's structure and ground state.", "r²SCAN puts the magnetic metals Cr, Fe and Co too low in energy beside many of their compounds, so one that has been made can seem unstable, most of all where that element is among its competing phases.", "r²SCAN can give a metal moments that are too large, or that the real one lacks, and can choose the wrong order."], "caution": "Some of these results are doubtful; see the notes after them.", "structure": {"cell": {"a": 3.232, "c": 11.248}, "sites": [["Sc", "2g", 0, 0, 0.3654], ["Sc", "2h", 0.5, 0.5, 0.1319], ["Fe", "1a", 0, 0, 0], ["Ru", "1d", 0.5, 0.5, 0.5]], "relaxed_in": "r²SCAN", "starting_structure": "a calculated one from the Alexandria database"}, "values": {"log_moment_slope_with_log_volume": 3.58, "hydrostatic_bulk_modulus_GPa": 67.1}, "ground_state": {"method": "r²SCAN", "program": "dft", "energy_above_hull_meV_per_atom": 61, "magnetic_order": "antiferromagnetic", "kind_of_order_is_decided_in_this_method": false}, "notes_on_the_results": {"notes": ["With 2% less and more volume (steps of 0.02 in ln V), and the shape and atoms relaxed, in the same magnetic order, the pressure changes by +1.37 and −1.31 GPa, which is a bulk modulus of 67.1 GPa. Each 1% of volume changes a by 0.21% and c by 0.59%.", "The integral of the spin density's size, which is 0.54 μB per atom, changes by −8.41% when squeezed and by +5.92% when stretched, so d ln m/d ln V is 3.58.", "Its elastic constants didn't settle whether the structure is mechanically stable, and these results are for it with its symmetry kept.", "The remaining notes are on the crystal's structure and ground state.", "The magnetic order is undecided, since the lowest states are too close to rank with confidence."]}, "run_times": {"this_property": ["r²SCAN relaxation in a fixed cell, 7 runs (12 atoms, 484 k-points, spin-polarised): from 41 s (3 steps) to 68 s (4 steps) on 16 vCPUs (AMD EPYC), summing to 6.1 min."]}}